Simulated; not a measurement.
{"formula": "CaAl2O4", "space_group": "P2_1/c", "property": "point defect", "of": {"defect": "Al vacancy", "site": ["Al", "4e", 0.304, 0.0976, 0.8901]}, "method": {"name": "r²SCAN supercell at one k-point, searched from several starting structures in PBEsol, corrected for its size, and set against HSE06's band edges", "program": "VASP 6.6.1, with our DFT code for the band edges and the permittivity, and pydefect 0.10.1 for the correction", "known_error": "This sort of defect wasn't checked systematically, but donors' levels deeper than 0.1 eV were 0.4 eV from measured ones on average, and anion vacancies' 0.6 eV; formation energies were 0.5 eV off for Schottky and Frenkel pairs, nearly all in halides, and a like calculation of neutral oxygen vacancies was 0.8 eV off."}, "notes": ["Only the nearest neighbours are listed, so longer bonds may be left out.", "The remaining notes are on the crystal's structure and ground state.", "The measured crystal that matches it was made under high pressure, and may be only metastable at normal pressure.", "A real form can lie above another if it is made at high pressure or temperature. DFT can also misrank two forms, as r²SCAN puts rutile above anatase, and hcp Co above bcc.", "The gap in r²SCAN is typically 20 to 30% too narrow, by our tests."], "caution": "Some of these results are doubtful; see the notes after them.", "values": {"stable_charges": null, "transition_levels": null, "formation_energy_with_fermi_level_at_valence_band_top_eV": null, "formation_energy_with_fermi_level_in_mid_gap_eV": null}, "structure": {"cell": {"a": 7.937, "b": 8.604, "c": 10.274, "beta": 94.99}, "sites": [["Ca", "4e", 0.0008, 0.2141, 0.128], ["Ca", "4e", 0.4653, 0.2413, 0.1461], ["Al", "4e", 0.1787, 0.5559, 0.1388], ["Al", "4e", 0.2255, 0.0591, 0.3682], ["Al", "4e", 0.2934, 0.6081, 0.6162], ["Al", "4e", 0.304, 0.0976, 0.8901], ["O", "4e", 0.0212, 0.5156, 0.8301], ["O", "4e", 0.151, 0.7424, 0.0726], ["O", "4e", 0.2147, 0.0654, 0.0393], ["O", "4e", 0.23, 0.2442, 0.2921], ["O", "4e", 0.2712, 0.0777, 0.5376], ["O", "4e", 0.2844, 0.5752, 0.2974], ["O", "4e", 0.3495, 0.5665, 0.7824], ["O", "4e", 0.4886, 0.6578, 0.5612]], "relaxed_in": "r²SCAN", "starting_structure": "a measured one from the Crystallography Open Database"}, "ground_state": {"method": "r²SCAN", "program": "our DFT code", "energy_above_hull_meV_per_atom": 10, "magnetic_order": "none"}, "notes_on_the_results": {"notes": ["Charges from +3 to −3 were calculated, in a supercell of 112 atoms whose images lie 11.7 Å apart. There, at one mean-value k-point, away from Γ, VASP relaxed 59 defect structures with PBEsol, and then, with r²SCAN, the best at each charge that the defect held. A relaxation stops, often at its first step in the second functional, once it is predicted to gain under 4 meV more in the first or 8 meV in the second, and that gain is counted. One that runs out of steps may have up to 50 meV left. The size correction (after Kumagai and Oba) uses a static permittivity of 7.9 to 11.0 by axis. Of three sites it is on the one that is lowest at a charge of −3, by 0.49 and 0.70 eV in PBEsol. Its other charges were started only there, and on another site its levels may differ. Of the four sites that Al has, only three were calculated.", "The band edges are HSE06's, by our DFT code, 6.3 eV apart. Aligned by the mean electrostatic potential, HSE06's valence-band top lies 0.82 eV below r²SCAN's, and its conduction-band bottom 0.19 eV above r²SCAN's, whose gap is 5.26 eV with the supercell's settings. Unless it is said below, a deep level stays put while those edges move, so its depth changes by that edge's shift.", "The defect's levels aren't settled, since at a charge of −2 a run didn't finish or didn't settle.", "The study goes on without counting those runs of the defect, so none of the numbers below is settled. As the Fermi level rises through the gap, the defect's charge goes from +3 to +2, then +1, then 0, then −1, then −2, then −3. (+3/+2) lies 0.94 eV above the valence-band top and 5.32 eV below the conduction-band bottom. (+2/+1) lies 1.31 eV above the valence-band top and 4.95 eV below the conduction-band bottom. (+1/0) lies 1.83 eV above the valence-band top and 4.43 eV below the conduction-band bottom. (0/−1) lies 2.06 eV above the valence-band top and 4.20 eV below the conduction-band bottom. (−1/−2) lies 2.99 eV above the valence-band top and 3.27 eV below the conduction-band bottom. (−2/−3) lies 3.16 eV above the valence-band top and 3.10 eV below the conduction-band bottom.", "At a charge of −3, one O atom nearby moves 1.0 Å away from the site, and then has 2 Al at 1.75 to 2.08 Å and 2 Ca at 2.28 to 2.42 Å, while one other O atom moves 0.7 Å away from the site. At a charge of −2, with one unpaired electron and 87% of the atoms' spin on two O, one O atom nearby moves 1.0 Å away from the site, and then has 2 Al at 1.75 to 2.07 Å and 2 Ca at 2.27 to 2.43 Å, while one other O atom moves 0.7 Å. At a charge of −1, one O atom nearby moves 1.1 Å, and then has 1 O at 1.49 Å, while 3 other O atoms move 0.7 to 1.0 Å. At a charge of 0, with one unpaired electron and 83% of the atoms' spin on two O, one O atom nearby moves 1.2 Å, and then has 1 O at 1.46 Å, while one other O atom moves 0.8 Å towards the site. At a charge of +1, one O atom nearby moves 1.3 Å, and then has 1 O at 1.50 Å, while 2 other O atoms move 0.8 to 1.3 Å, and 4 atoms have between them formed 2 O–O bonds of 1.48 to 1.50 Å.", "Formation energy, not settled: 4.26 eV with the Fermi level in mid-gap (1.38 eV at the valence-band top and −5.10 eV at the conduction-band bottom), under the conditions of growth that favour the defect most, with a chemical potential, counted from the element at 0 K, of −6.66 eV for Al, in equilibrium with O₂ gas at 1000 K and 1 bar and solid Ca₅Al₆O₁₄ from the Materials Project. Under the conditions that favour it least, it costs 6.66 eV more. Where the energy is below zero, the defect would form until it had moved the Fermi level.", "At a charge of −3 the defect can capture a hole from the valence-band top, which frees 3.16 eV. Its luminescence isn't settled, since its levels aren't, so these numbers are only for information. The atoms then move, by 4.3 amu^½ Å in mass-weighted distance, and give 1.07 eV to phonons, so the emission peaks at 2.09 eV. Of that relaxation, 0.45 eV is the correction for the cell's size, mostly for the ions' polarisation beyond it. The motion and its forces are only those within the cell. By the forces that set off that motion, the phonons' mean energy is 48 meV, and so the Huang–Rhys factor is 22. That makes the band 0.53 eV wide at half its height in the cold, and 0.62 eV at 300 K. The two states' parabolas cross 1.0 eV up, which is the classical barrier to capture without light. Any error in HSE06's gap passes into these energies.", "At a charge of +3, +1 and −2 at least one starting structure didn't settle, or rearranged the whole cell, and is left out. At a charge of −1 or above, the vacancy's holes can bond the anions around it in many ways. So further starting structures brought those anions together, or moved one towards the empty site. The most promising new structures, if any, were also relaxed in r²SCAN, and count where it finds them clearly lower. A still lower one isn't ruled out.", "The remaining notes are on the crystal's structure and ground state.", "The crystal lies 10 meV per atom above another structure of this formula, one from the Materials Project in space group P2_1/m."]}, "run_times": {"this_property": ["Our DFT code, r²SCAN single point (56 atoms, 18 k-points): 10 s on 16 vCPUs (AMD EPYC).", "Our DFT code, HSE06 single point with band energies (56 atoms, 8 k-points, bands at 2 k-points): 3.9 min on 16 vCPUs (AMD EPYC).", "Our DFT code, r²SCAN single point with band energies (56 atoms, 36 k-points, bands at 4 k-points): 15 s on 16 vCPUs (AMD EPYC).", "Our DFT code, r²SCAN DFPT Γ-point phonons, permittivity and Born charges with their ground state (56 atoms, 18 k-points, further k-points of its own for the field's response): 2.3 min on 16 vCPUs (AMD EPYC).", "pydefect, finite-size charge corrections, 62 runs: 2 to 4 s each on 4 vCPUs, summing to 2.7 min.", "Its runs, timed or not, include those on the perfect crystal, and any on an element, but not those behind its hull of competing phases."]}}